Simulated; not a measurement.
{"formula": "Rb2Po", "space_group": "Fm-3m", "property": "refractive index and optical absorption", "method": {"name": "r²SCAN+rVV10 by independent particles, moved to HSE06's gap, without excitons, local fields, phonons or spin–orbit coupling", "program": "dft", "known_error": "In our tests on 54 crystals with direct gaps over 1.2 eV, it missed the refractive index measured below the gap by 3% on average, while Abbe numbers were about a quarter too high, and absorption near the edge was often only half the measured."}, "notes": ["The onsets share the error of HSE06's gap. We have no test against measurement on compounds of Po or At, and in our tests on 56 of Tl, Pb or Bi, HSE06 without spin–orbit coupling missed the measured gap by 0.5 eV on average, and was usually too wide.", "The remaining notes are on the crystal's structure and ground state.", "Nearly all the compounds of Po from which the hull is built are copies of like elements' compounds, so a missing competing phase is likelier than usual.", "Without spin–orbit coupling, the gap in r²SCAN+rVV10 of a compound of Pb, Bi or Po can be far wider than the real one, as it is in PbTe and Bi₂Te₃.", "With spin–orbit coupling a gap in r²SCAN+rVV10 is usually too narrow, so it needn't be nearer the real one than the gap without."], "caution": "Some of these results are doubtful; see the notes after them.", "structure": {"cell": {"a": 8.652}, "sites": [["Rb", "8c", 0.25, 0.25, 0.25], ["Po", "4a", 0, 0, 0]], "relaxed_in": "r²SCAN+rVV10", "starting_structure": "a guess, made by putting other elements into another crystal's structure, with its cell estimated from like compounds, by learned potentials and a fit to DFT's volumes"}, "values": {"refractive_index_at_long_wavelengths": 1.96, "electronic_permittivity": 3.84, "refractive_index_at_589_nm": 2.17, "abbe_number": null, "onset_of_direct_absorption_at_1_per_μm_eV": 2.38, "onset_above_band_gap_eV": 0.19, "onset_of_direct_absorption_at_10_per_μm_eV": 3.07, "direct_absorption_at_589_nm_per_μm": 0, "efficiency_of_an_ideal_solar_cell_0.5_μm_thick_by_direct_absorption_percent": 13.4}, "ground_state": {"method": "r²SCAN+rVV10", "program": "dft", "energy_above_hull_meV_per_atom": 9, "magnetic_order": "none"}, "notes_on_the_results": {"notes": ["Every transition is moved up by 0.40 eV, which makes the least direct gap 2.37 eV, as in HSE06. The band gap in HSE06 is 2.18 eV, and without phonons nothing is absorbed between the two.", "The transition across r²SCAN+rVV10's least direct gap, at Γ, is allowed: its Kane energy 2|p|²/m is 4.86 eV, as a mean over polarisations. That is summed over the 3 transitions within about 0.03 eV of the lowest.", "Up to 9 eV, the mean ε₂, smoothed by 0.1 eV, has peaks of 5.1 at 4.1 eV, 6.4 at 4.9 eV and 3.8 at 7.6 eV.", "The index rises by 0.2392 from 656 to 486 nm, for an Abbe number of 4.9, which doesn't count, since the crystal absorbs at or near those wavelengths.", "Sunlight (AM1.5G) offers 10.9 mA/cm² above the band gap of 2.18 eV, of which a film 500 nm thick on a mirror, with no reflection at its front, absorbs 7.7 by direct transitions. With only the radiative loss of a perfect absorber with that gap, a film's efficiency would be 13.4%.", "Spin–orbit coupling, which is left out, narrows the least direct gap by 0.61 eV, and may move the onsets by as much. The absorption at 589 nm could then be much stronger. A solar cell's efficiency could be far from this one.", "The remaining notes are on the crystal's structure and ground state.", "The crystal lies 9 meV per atom above another structure of this formula, one built by analogy with a form of Rb₂Te, in space group Pnma."]}, "run_times": {"this_property": ["HSE06 single point (3 atoms, 4×4×4 k-mesh): 6 s on 16 vCPUs (AMD EPYC).", "r²SCAN+rVV10 single point with independent-particle optics, 2 runs (3 atoms, 5×5×5 k-mesh): 9 s (1 k-point for the optics, 9 empty bands) and 15 s (27 empty bands, k·p interpolation between the k-points) on 4 vCPUs (AMD EPYC).", "Together these used 3.2 vCPU-minutes."]}}